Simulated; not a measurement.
{"formula": "ZrGe2O6", "space_group": "C2/c", "property": "large polarons", "method": {"name": "r²SCAN, by Fröhlich's model and Feynman's solution of it, from the band masses, the Born charges and the vibrations at Γ", "program": "dft", "known_error": "In our tests on six simple semiconductors and halides, the electrons' coupling lay within 20% of the value that follows from measurements in five (listed by Devreese, arXiv:cond-mat/0004497) and was half of it in CuCl (whose measured phonon we took from memory), and holes, edges of d or f bands and compounds of Pb, Bi or Po weren't tested."}, "notes": ["Masses are in electron masses, at the polar phonons' energy from each band edge, and α is the Fröhlich coupling. The model leaves out short-range forces, which can trap a carrier whatever its α.", "Here k is in the reciprocal vectors of the cell that is given.", "The remaining notes are on the crystal's structure and ground state.", "The gap in r²SCAN is typically 20 to 30% too narrow, by our tests."], "structure": {"cell": {"a": 10.239, "b": 9.358, "c": 5.659, "beta": 109.38}, "sites": [["Zr", "4e", 0, 0.1094, 0.25], ["Ge", "8f", 0.2014, 0.4182, 0.2507], ["O", "8f", 0.1159, 0.0618, 0.6303], ["O", "8f", 0.1339, 0.492, 0.9538], ["O", "8f", 0.1455, 0.2426, 0.23]], "relaxed_in": "r²SCAN", "starting_structure": "a calculated one from the Alexandria database"}, "values": {"electron_frohlich_coupling": 2.5, "electron_polaron_binding_meV": 189, "electron_polaron_mass_m_e": 1.6, "hole_frohlich_coupling": 5.54, "hole_polaron_binding_meV": null, "hole_polaron_mass_m_e": null, "mean_longitudinal_polar_phonon_meV": 73}, "ground_state": {"method": "r²SCAN", "program": "dft", "energy_above_hull_meV_per_atom": 69, "magnetic_order": "none"}, "notes_on_the_results": {"notes": ["ε∞ is 3.25 and ε₀ is 8.52, and 1/ε∞ − 1/ε₀, as a mean over directions, is 0.190. The longitudinal polar modes that screen most lie between 33 and 119 meV. One mean stands for them only roughly.", "Electrons, at Γ: the conductivity mass is 0.85, and α uses ⟨√m⟩² = 0.87. Summed over the polar modes, α is 2.50, and with a mean phonon of 73 meV the length √(ħ/2mω) is 7.7 Å. The polaron is bound by 189 meV, and its mass is 1.6. With the band's anisotropy, the coupling adds to the polaron's mass, to first order, as α = 2.99 would in a round band. By direction and band, the masses run from about 0.48 to 4.3 or more, so one mass stands for them only roughly. The band is no ellipsoid, and by a rough estimate its warping could change the polaron's mass by a tenth to a fifth.", "Holes, at the zone-boundary point k = (1, 0, 0): the conductivity mass is 3.9, and α uses ⟨√m⟩² = 4.2. Summed over the polar modes, α is 5.54, and with a mean phonon of 72 meV the length √(ħ/2mω) is 3.6 Å. The polaron is bound by 441 meV, and its mass is 33. With the band's anisotropy, the coupling adds to the polaron's mass, to first order, as α = 7.08 would in a round band. By direction and band, the masses run from about 1.8 to 29 or more, so one mass stands for them only roughly. The polaron's binding and mass count as no value, since so strongly coupled a carrier may well trap itself and hop, which a large polaron's model doesn't describe. Many carriers would lie further from the edge than the band was followed, so the conductivity mass and the polaron's mass are rough. At Γ the valence bands are within 0.04 eV of this edge, which a parabola with that conductivity mass wouldn't be, so the holes' values are rough.", "Each band within 0.12 eV of an edge is calculated out to 0.4 Å⁻¹ from it, and interpolated smoothly between the calculated directions. The conductivity mass is from the carriers' mean squared speed in those bands, by Boltzmann's weights. Their kT is set to two fifths of the phonons' energy, so that a parabolic band's current would be carried at that energy.", "For the coupling and the range of masses, a band is taken as a parabola in each direction, which understates α and the polaron's mass where it flattens further out. Where it doesn't reach the phonons' energy, the parabola is fitted where it comes nearest to that, and is rough. In the coupling, a split-off band counts by its Boltzmann factor at 300 K, or is left out if it's over 0.04 eV away and flat in some direction. A polaron's mass is the conductivity mass times the factor that Feynman's whole solution gives for the ellipsoid that best fits its band."]}, "run_times": {"this_property": ["r²SCAN DFPT Γ-point phonons, permittivity and Born charges with their ground state (18 atoms, 36 k-points, 36-point k-mesh for the density and further k-points of its own for the field's response): 51 s on 16 vCPUs (AMD EPYC).", "r²SCAN single point with band energies, 2 runs (18 atoms, 36 k-points, bands at 105 k-points): 9 to 10 s each on 16 vCPUs (AMD EPYC).", "r²SCAN single point with band energies, 6 runs (18 atoms, 36 k-points, bands at 17 k-points): 9 to 29 s each on 4 vCPUs, summing to 84 s.", "Together these used 24 vCPU-minutes."]}}